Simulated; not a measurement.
{"formula": "CdGeAs2", "space_group": "I-42d", "property": "point defect", "of": {"defect": "In on Cd's site"}, "method": {"name": "r²SCAN+rVV10 supercell at one k-point, searched from several starting structures in PBEsol, corrected for its size, and set against HSE06's band edges", "program": "VASP 6.6.1, with our DFT code for the band edges and the permittivity, and pydefect 0.10.1 for the correction", "known_error": "Twenty donors' levels were 0.15 eV from measured ones on average, but the seven deeper than 0.1 eV were 0.4 off and the worst 1.4; formation energies were 0.5 eV off for Schottky and Frenkel pairs, nearly all in halides, and a like calculation of neutral oxygen vacancies was 0.8 eV off."}, "notes": ["Charges from +1 to −1 were calculated, in a supercell of 48 atoms whose images lie 11.0 Å apart. There, at one mean-value k-point, away from Γ, VASP relaxed eight defect structures with PBEsol, and then, with r²SCAN+rVV10, the best at each charge that the defect held. A relaxation stops, often at its first step in the second functional, once it is predicted to gain under 4 meV more in the first or 8 meV in the second, and that gain is counted. One that runs out of steps may have up to 50 meV left. The size correction (after Kumagai and Oba) uses a static permittivity of 15.2 to 15.7 by axis, from our DFT code's perturbation theory with r²SCAN. That functional gives this crystal a direct gap of only 0.18 eV, so the permittivity is a rough one, from a coarse k-mesh that avoids the points of high symmetry."], "caution": "Some of these results are doubtful; see the notes after them.", "structure": {"cell": {"a": 5.957, "c": 11.236}, "sites": [["Cd", "4a", 0, 0, 0], ["Ge", "4b", 0, 0, 0.5], ["As", "8d", 0.2784, 0.25, 0.125]], "relaxed_in": "r²SCAN+rVV10", "starting_structure": "a calculated one from the Materials Project"}, "values": {"host_band_gap_eV": 0.52, "stable_charges": [1, 0], "transition_levels": [{"charges": "+1/0", "above_valence_band_eV": 0.52, "below_conduction_band_eV": 0.0, "kind": "shallow donor"}], "formation_energy_with_fermi_level_at_valence_band_top_eV": {"+1": -0.13, "0": 0.38}, "formation_energy_with_fermi_level_in_mid_gap_eV": 0.13, "growth_for_these_energies": {"favours_the_defect": "most", "chemical_potentials_from_elements_at_0_K_eV": {"In": -0.61, "Cd": -0.31}, "in_equilibrium_with": ["solid GeAs from the Materials Project", "solid InAs from the Materials Project"]}}, "ground_state": {"method": "r²SCAN+rVV10", "program": "our DFT code", "energy_above_hull_meV_per_atom": 0, "magnetic_order": "none"}, "notes_on_the_results": {"notes": ["Aligned by the mean electrostatic potential, HSE06's valence-band top lies 0.15 eV below r²SCAN+rVV10's, and its conduction-band bottom 0.21 eV above r²SCAN+rVV10's, whose gap is 0.16 eV with the supercell's settings. Unless it is said below, a deep level stays put while those edges move, so its depth changes by that edge's shift.", "The level (+1/0) is shallow: no deeper state of its electron was found by a search that began in PBEsol, and a hydrogen-like model with a calculated band mass of 0.055 free-electron masses binds it by under 0.01 eV.", "At a charge of +1, it has 4 As at 2.64 Å, where Cd had 4 As at 2.63 Å.", "At a charge of −1 the extra electrons spread widely from each of the search's usual starting structures that settled in PBEsol, whose conduction band lies too low. So three distorted starting structures were relaxed again at a k-point where that band lies 0.26 eV higher. The lowest structure that kept those electrons localised was relaxed in r²SCAN+rVV10 at the usual k-point, and kept them there too.", "These numbers aren't settled, and are only for information. With the Fermi level at the valence-band top, the formation energy came out at 2.89 eV at a charge of −1.", "With the Fermi level less than 0.13 eV above the valence-band top its energy is below zero, so it would form until it had pushed the Fermi level back.", "With so narrow a gap in r²SCAN the bands are far from parabolic, so the band mass is rough, and so is a shallow level's depth. Only the nearest neighbours are listed, so longer bonds may be left out.", "The remaining notes are on the crystal's structure and ground state.", "In r²SCAN+rVV10, a gap as narrow as this crystal's is often half the real one, or less."]}, "run_times": {"this_property": ["Our DFT code, r²SCAN single point, 2 runs (8 atoms): 5 s (75 k-points) and 8 s (200 k-points) on 4 vCPUs (AMD EPYC).", "Our DFT code, r²SCAN single point with band energies, 4 runs (8 atoms): from 6 s (147 k-points, bands at 3 k-points) to 13 s (5×5×5 k-mesh, bands at 4 k-points) on 4 vCPUs (AMD EPYC), summing to 39 s.", "Our DFT code, HSE06 single point (8 atoms, 75 k-points): 23 s on 16 vCPUs (AMD EPYC).", "Our DFT code, HSE06 single point with band energies (8 atoms, 75 k-points, bands at 3 k-points): 57 s on 16 vCPUs (AMD EPYC).", "Our DFT code, r²SCAN DFPT permittivity and Born charges with their ground state (8 atoms, 75 k-points): 13 min on 4 vCPUs (AMD EPYC).", "Our DFT code, r²SCAN DFPT Γ-point phonons with their ground state (8 atoms, 75 k-points): 9.9 min on 16 vCPUs (AMD EPYC).", "pydefect, finite-size charge corrections, 8 runs: 2 to 3 s each on 4 vCPUs, summing to 17 s.", "Its runs, timed or not, include those on the perfect crystal, and any on an element, but not those behind its hull of competing phases."]}}